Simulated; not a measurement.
{"subject": "Diffusion of Te along the Σ5 (210)[001] symmetric tilt boundary of Cu (fcc)", "series": ["Solutes and the host's own atoms diffusing along the Σ5 (210)[001] symmetric tilt boundary of Cu (fcc), in which the moving element changes", "Diffusion of Te along grain boundaries of Cu (fcc), in which the boundary changes", "Diffusion of Te along the Σ5 (210)[001] symmetric tilt boundary of metals, in which the host changes"], "method": "Plane-wave PAW r²SCAN, at a cutoff of 450 eV, with no spin–orbit coupling, zero-point energy, tunnelling or entropy. The periodic cell has 180 sites and one defect, 8.8 Å from its images. Its size is fixed, as are the atoms at its second boundary, 12.3 Å away. The perfect crystal's cell has 108 sites, and meshes that are about as dense. A learned potential proposed the defect's forms and the hops between them, some of several atoms at once, within about 4.5 Å of the boundary. An optimiser of ours then relaxed on r²SCAN's forces the forms that might be lowest, and the forms and saddles of the lowest routes, aiming at 0.03 eV/Å, on 4 k-points and with a Gaussian smearing of 0.25 eV. Those runs had no spin. It passed by those of the host's hops that the potential, corrected by the case's DFT results, put about 0.3 eV or more under their route's top. Hops in which atoms pass from site to site in a ring round the cell were left out. Each relaxed hop was traced from end to end, in steps that move no atom by more than about 1 Å, so a short one may have no points but its ends and its top. No frequencies were calculated. Each energy is a single point on 27 k-points, with a search for lower electronic states, extrapolated from a smearing of 0.15 eV. There the program solves a few k-points and interpolates to the rest, and the search's trials take a coarser mesh. The other methods are such single points on r²SCAN's deciding structures, on 27 k-points, scaled to their own volume of Cu: PBEsol (360 eV, lengths × 0.9964) and RPBE (360 eV, lengths × 1.0269). Lengths, charges and moments are r²SCAN's. A route is a chain of hops that carries Te on without end, at least partly along the named direction, and its migration barrier is its highest point over that defect's lowest form. A guest and its vacancy or extra atom travel together, within about half the cell's width, so routes on which they part are left out. Each activation energy counts from the lowest state in its own cell, so where the boundary binds the mover it can have a higher one than the crystal and still carry more. An activation energy adds the cost of forming that defect from the lowest state of Te in the same cell, with the host's atoms taken from or given to the perfect crystal.", "known_errors": "In random cases without a gap, a second search, twice as hard and on another potential, changed the easiest direction's value by 0.03 eV on average (2% of the mean value), and by over 0.1 eV in 4 of 32, and the other direction's by 0.02 eV on average (1% of the mean value), and by over 0.1 eV in 3 of 32. In tests, mostly of metals' grain boundaries, a new search in a cell of about twice the area changed the easiest direction's value by 0.15 eV on average (8% of the mean value), and by over 0.1 eV in 7 of 12, and the other direction's by 0.13 eV on average (6% of the mean value), and by over 0.1 eV in 3 of 11. One ordered boundary or interface at 0 K isn't a real one, which is more disordered and has many routes.", "lab_check": "This sort missed its lab check, of activation energies in metals. Differences between guests in one metal were off by 0.41 eV, or 148% of their measured size. Differences between metals' self-diffusion were off by 0.50 eV, or 54% of their measured size. Most guests' measurements are of the triple product, which includes segregation, and were compared with the route's top over the guest in the perfect crystal. The median of three of our higher-energy boundaries stood for a polycrystal. Each was taken in its easiest direction, though a real polycrystal needs the harder ones too.", "clean_boundary": {"method": "r²SCAN", "crystal": "fcc", "sigma": 5, "disorientation_deg": 36.87, "energy_J_m2": 0.999, "excess_volume_A": 0.35, "work_of_separation_J_m2": 2.86, "roomiest_hole_radius_A": 2.02, "roomiest_hole_radius_in_the_bulk_A": 1.79, "repeat_in_coincidence_cells": 1, "found_by": "A search of 1,082 trials on interatomic potentials, ranked by the learned PET-MAD, varied the grains' slide, the boundary's number of atoms and its repeat, at the crystal's composition. r²SCAN relaxed the lowest candidates, and this is the lowest of those that ended soundly, or the simplest that ties with it."}, "doubts": ["Some of these results are doubtful; see the notes after them."], "in_the_perfect_crystal": [{"defect": "Te on a site", "searched": {"PET-MAD": {"starts": 5, "forms": 1}, "r²SCAN": {"forms": 1}}, "forms": [{"form": "A", "Te": {"neighbours_A": {"Cu": [2.63, 2.63, 2.63, 2.63, 2.64, 2.64, 2.64, 2.64, 2.64, 2.64, 2.64, 2.64]}, "next_atom_beyond_those_A": 3.61, "Voronoi_volume_A3": 12.9, "from_the_nearest_Cu_site_A": 0.0, "Bader_charge_e": -0.15}, "over_the_lowest_form_eV": {"r²SCAN": 0.0}}], "lowest_form_over_the_lowest_state_of_Te_here_eV": {"r²SCAN": 0.0, "PBEsol": 0.0, "RPBE": 0.0}}, {"defect": "Te in place of Cu, with one Cu vacancy", "searched": {"PET-MAD": {"starts": 20, "forms": 5, "paths": 9}, "r²SCAN": {"forms": 2, "paths": 2, "further_tops_looked_at": 2}}, "forms": [{"form": "A", "Te": {"neighbours_A": {"Cu": [2.57, 2.57, 2.57, 2.57, 2.63, 2.63, 2.71, 2.72, 2.72, 2.72, 2.76]}, "next_atom_beyond_those_A": 3.43, "Voronoi_volume_A3": 14.4, "from_the_nearest_Cu_site_A": 0.22, "Bader_charge_e": -0.14}, "emptiest_Cu_site_before_it_was_emptied": {"neighbours_A": {"Cu": [2.53, 2.53, 2.53, 2.53, 2.53, 2.53, 2.53, 2.53, 2.53, 2.53, 2.53, 2.53]}, "next_atom_beyond_those_A": 3.58, "Voronoi_volume_A3": 11.4}, "nearest_atom_to_that_site_now_A": 2.31, "Te_to_that_A": 2.31, "over_the_lowest_form_eV": {"r²SCAN": 0.0}}, {"form": "B", "Te": {"neighbours_A": {"Cu": [2.62, 2.63, 2.63, 2.63, 2.63, 2.64, 2.64, 2.65, 2.65, 2.65, 2.65, 2.65]}, "next_atom_beyond_those_A": 3.59, "Voronoi_volume_A3": 13.0, "from_the_nearest_Cu_site_A": 0.02, "Bader_charge_e": -0.15}, "emptiest_Cu_site_before_it_was_emptied": {"neighbours_A": {"Cu": [2.53, 2.53, 2.53, 2.53, 2.53, 2.53, 2.53, 2.53, 2.53, 2.53, 2.53, 2.53]}, "next_atom_beyond_those_A": 3.58, "Voronoi_volume_A3": 11.4}, "nearest_atom_to_that_site_now_A": 2.42, "Te_to_that_A": 4.36, "over_the_lowest_form_eV": {"r²SCAN": 0.55}}], "lowest_form_over_the_lowest_state_of_Te_here_eV": {"r²SCAN": 0.6, "PBEsol": 0.73, "RPBE": 0.54}, "main_hops": [{"hop": 1, "between_forms": ["A", "A"], "atoms_that_move_A": [["Te", 2.1]], "Te_at_the_top": {"neighbours_A": {"Cu": [2.46, 2.46, 2.46, 2.47, 2.82, 2.82, 2.82, 2.82]}, "next_atom_beyond_those_A": 3.35, "Voronoi_volume_A3": 15.9, "Bader_charge_e": -0.1}, "top_over_its_two_ends_eV": {"r²SCAN": [0.47, 0.47]}, "top_over_the_lowest_form_eV": {"r²SCAN": 0.47}}, {"hop": 2, "between_forms": ["A", "B"], "atoms_that_move_A": [["Cu", 2.41]], "Cu_at_the_top": {"neighbours_A": {"Cu": [2.33, 2.34, 2.35, 2.37]}, "next_atom_beyond_those_A": 2.67, "Voronoi_volume_A3": 14.6, "Bader_charge_e": 0.08}, "top_over_its_two_ends_eV": {"r²SCAN": [0.93, 0.39]}, "top_over_the_lowest_form_eV": {"r²SCAN": 0.93}}], "lowest_route_in_any_direction": {"hops_in_a_repeat": 7, "repeat_A": 2.53, "highest_hop": 2, "migration_barrier_eV": {"r²SCAN": 0.93, "PBEsol": 0.93, "RPBE": 0.79}}}, {"defect": "Te as an interstitial, or on a site beside an interstitial Cu atom", "not_calculated": "The learned potential put this defect's forms, and any routes that it found, over 1 eV above another's."}], "at_the_boundary": [{"defect": "Te on a site", "searched": {"PET-MAD": {"starts": 22, "forms": 6}, "r²SCAN": {"forms": 1}}, "forms": [{"form": "A", "Te": {"height_A": 0.0, "neighbours_A": {"Cu": [2.71, 2.71, 2.71, 2.71, 2.73, 2.73, 2.74, 2.74, 2.74, 2.74, 2.79, 2.79]}, "next_atom_beyond_those_A": 3.6, "Voronoi_volume_A3": 15.0, "from_the_nearest_Cu_site_A": 0.08, "Bader_charge_e": -0.15}, "over_the_lowest_form_eV": {"r²SCAN": 0.0}}], "lowest_form_over_the_lowest_state_of_Te_here_eV": {"r²SCAN": 0.25, "PBEsol": 0.26, "RPBE": 0.23}}, {"defect": "Te in place of Cu, with one Cu vacancy", "searched": {"PET-MAD": {"starts": 219, "forms": 157, "paths": 183}, "r²SCAN": {"forms": 11, "paths": 9, "further_tops_looked_at": 2}}, "forms": [{"form": "A", "Te": {"height_A": 0.23, "neighbours_A": {"Cu": [2.66, 2.66, 2.71, 2.74, 2.77, 2.84, 2.95, 2.98, 3.01, 3.03, 3.1, 3.16]}, "next_atom_beyond_those_A": 3.39, "Voronoi_volume_A3": 16.9, "from_the_nearest_Cu_site_A": 0.9, "Bader_charge_e": -0.19}, "emptiest_Cu_site_before_it_was_emptied": {"height_A": 1.13, "neighbours_A": {"Cu": [2.27, 2.4, 2.44, 2.44, 2.45, 2.45, 2.47, 2.62, 2.62, 2.7]}, "next_atom_beyond_those_A": 3.44, "Voronoi_volume_A3": 11.8}, "nearest_atom_to_that_site_now_A": 1.37, "Te_to_that_A": 1.37, "over_the_lowest_form_eV": {"r²SCAN": 0.0}}, {"form": "B", "Te": {"height_A": 1.05, "neighbours_A": {"Cu": [2.56, 2.61, 2.64, 2.64, 2.69, 2.83, 2.85, 2.86, 2.88, 2.98, 3.18]}, "next_atom_beyond_those_A": 3.33, "Voronoi_volume_A3": 15.9, "from_the_nearest_Cu_site_A": 0.91, "Bader_charge_e": -0.16}, "emptiest_Cu_site_before_it_was_emptied": {"height_A": 1.13, "neighbours_A": {"Cu": [2.27, 2.4, 2.44, 2.44, 2.45, 2.45, 2.47, 2.62, 2.62, 2.7]}, "next_atom_beyond_those_A": 3.44, "Voronoi_volume_A3": 11.8}, "nearest_atom_to_that_site_now_A": 1.73, "Te_to_that_A": 1.73, "over_the_lowest_form_eV": {"r²SCAN": 0.48}}, {"form": "C", "Te": {"height_A": 1.07, "neighbours_A": {"Cu": [2.55, 2.62, 2.62, 2.63, 2.69, 2.83, 2.84, 2.86, 2.89, 3.03, 3.15]}, "next_atom_beyond_those_A": 3.33, "Voronoi_volume_A3": 15.9, "from_the_nearest_Cu_site_A": 0.9, "Bader_charge_e": -0.15}, "emptiest_Cu_site_before_it_was_emptied": {"height_A": 1.13, "neighbours_A": {"Cu": [2.27, 2.4, 2.44, 2.44, 2.45, 2.45, 2.47, 2.62, 2.62, 2.7]}, "next_atom_beyond_those_A": 3.44, "Voronoi_volume_A3": 11.8}, "nearest_atom_to_that_site_now_A": 1.73, "Te_to_that_A": 1.73, "over_the_lowest_form_eV": {"r²SCAN": 0.51}}, {"form": "D", "Te": {"height_A": 1.06, "neighbours_A": {"Cu": [2.39, 2.55, 2.6, 2.6, 2.61, 2.62, 2.63, 2.76, 2.78, 2.81]}, "next_atom_beyond_those_A": 3.46, "Voronoi_volume_A3": 14.1, "from_the_nearest_Cu_site_A": 0.09, "Bader_charge_e": -0.18}, "emptiest_Cu_site_before_it_was_emptied": {"height_A": 1.13, "neighbours_A": {"Cu": [2.27, 2.4, 2.44, 2.44, 2.45, 2.45, 2.47, 2.62, 2.62, 2.7]}, "next_atom_beyond_those_A": 3.44, "Voronoi_volume_A3": 11.8}, "nearest_atom_to_that_site_now_A": 1.68, "Te_to_that_A": 4.33, "over_the_lowest_form_eV": {"r²SCAN": 1.0}}, {"form": "E", "Te": {"height_A": 1.17, "neighbours_A": {"Cu": [2.59, 2.6, 2.62, 2.7, 2.71, 2.76, 2.78, 2.81, 2.86, 2.94, 3.04, 3.15, 3.18, 3.18]}, "next_atom_beyond_those_A": 3.29, "Voronoi_volume_A3": 15.2, "from_the_nearest_Cu_site_A": 0.61, "Bader_charge_e": -0.1}, "emptiest_Cu_site_before_it_was_emptied": {"height_A": 1.13, "neighbours_A": {"Cu": [2.27, 2.4, 2.44, 2.44, 2.45, 2.45, 2.47, 2.62, 2.62, 2.7]}, "next_atom_beyond_those_A": 3.44, "Voronoi_volume_A3": 11.8}, "nearest_atom_to_that_site_now_A": 1.55, "Te_to_that_A": 4.65, "host_atoms_well_off_their_sites": 2, "over_the_lowest_form_eV": {"r²SCAN": 1.1}}], "lowest_form_over_the_lowest_state_of_Te_here_eV": {"r²SCAN": 0.0, "PBEsol": 0.0, "RPBE": 0.0}, "main_hops": [{"hop": 1, "between_forms": ["D", "B"], "atoms_that_move_A": [["Cu", 2.1], ["Te", 1.67]], "Te_at_the_top": {"height_A": 1.12, "neighbours_A": {"Cu": [2.42, 2.51, 2.57, 2.64, 2.67, 2.72, 2.75, 2.77, 2.84]}, "next_atom_beyond_those_A": 3.11, "Voronoi_volume_A3": 14.7, "Bader_charge_e": -0.17}, "top_over_its_two_ends_eV": {"r²SCAN": [0.04, 0.56]}, "top_over_the_lowest_form_eV": {"r²SCAN": 1.04}}, {"hop": 2, "between_forms": ["one that isn't listed", "B"], "atoms_that_move_A": [["Cu", 2.39], ["Cu", 2.34], ["Cu", 1.84], ["Cu", 1.22], ["Cu", 1.02]], "Cu_at_the_top": {"height_A": 1.26, "neighbours_A": {"Cu": [2.3, 2.38, 2.4, 2.4, 2.46, 2.46, 2.64, 2.92], "Te": [2.78]}, "next_atom_beyond_those_A": 2.95, "Voronoi_volume_A3": 12.5, "Bader_charge_e": -0.03}, "top_over_the_lowest_form_eV": {"r²SCAN": 1.16}}, {"hop": 3, "between_forms": ["E", "one that isn't listed"], "atoms_that_move_A": [["Cu", 2.21], ["Cu", 2.01], ["Cu", 1.03]], "Cu_at_the_top": {"height_A": 1.22, "neighbours_A": {"Cu": [2.32, 2.34, 2.38, 2.4, 2.52, 2.54, 2.64, 2.83, 2.89, 3.02], "Te": [2.76]}, "next_atom_beyond_those_A": 3.37, "Voronoi_volume_A3": 12.4, "Bader_charge_e": -0.03}, "top_over_the_lowest_form_eV": {"r²SCAN": 1.17}}, {"hop": 4, "between_forms": ["E", "C"], "atoms_that_move_A": [["Cu", 2.47], ["Cu", 2.35], ["Cu", 1.04]], "Cu_at_the_top": {"height_A": 1.48, "neighbours_A": {"Cu": [2.37, 2.37, 2.44, 2.46, 2.48, 2.48, 2.66]}, "next_atom_beyond_those_A": 2.94, "Voronoi_volume_A3": 13.0, "Bader_charge_e": 0.03}, "top_over_its_two_ends_eV": {"r²SCAN": [0.1, 0.7]}, "top_over_the_lowest_form_eV": {"r²SCAN": 1.2}}, {"hop": 5, "between_forms": ["A", "D"], "atoms_that_move_A": [["Cu", 2.39], ["Cu", 2.37], ["Cu", 1.68], ["Te", 0.83]], "Te_at_the_top": {"height_A": 0.94, "neighbours_A": {"Cu": [2.42, 2.58, 2.59, 2.6, 2.62, 2.65, 2.67, 2.72, 2.82, 2.82]}, "next_atom_beyond_those_A": 3.48, "Voronoi_volume_A3": 14.3, "Bader_charge_e": -0.18}, "top_over_its_two_ends_eV": {"r²SCAN": [1.22, 0.22]}, "top_over_the_lowest_form_eV": {"r²SCAN": 1.22}}], "lowest_route_along_[001]": {"hops_in_a_repeat": 10, "repeat_A": {"[001]": 1.79, "[1-20]": 4.0}, "highest_hop": 5, "migration_barrier_eV": {"r²SCAN": 1.22, "PBEsol": 1.22, "RPBE": 1.02}}, "lowest_route_along_[1-20]": {"hops_in_a_repeat": 10, "repeat_A": {"[001]": 1.79, "[1-20]": 4.0}, "highest_hop": 5, "migration_barrier_eV": {"r²SCAN": 1.22, "PBEsol": 1.22, "RPBE": 1.02}}}, {"defect": "Te as an interstitial, or on a site beside an interstitial Cu atom", "searched": {"PET-MAD": {"starts": 146, "forms": 81, "paths": 633}, "r²SCAN": {"forms": 13, "paths": 9, "further_tops_looked_at": 8}}, "forms": [{"form": "A", "Te": {"height_A": 0.0, "neighbours_A": {"Cu": [2.71, 2.71, 2.71, 2.72, 2.72, 2.73, 2.73, 2.73, 2.74, 2.74, 2.83, 2.83]}, "next_atom_beyond_those_A": 3.62, "Voronoi_volume_A3": 15.2, "from_the_nearest_Cu_site_A": 0.12, "Bader_charge_e": -0.14}, "Cu_atom_farthest_off_a_site": {"height_A": 0.0, "neighbours_A": {"Cu": [2.27, 2.27, 2.34, 2.34, 2.34, 2.35, 2.36, 2.53, 2.53, 2.88, 2.9]}, "next_atom_beyond_those_A": 3.58, "Voronoi_volume_A3": 10.3, "from_the_nearest_Cu_site_A": 1.99}, "Te_to_that_A": 5.65, "host_atoms_well_off_their_sites": 1, "over_the_lowest_form_eV": {"r²SCAN": 0.0}}, {"form": "B", "Te": {"height_A": 0.0, "neighbours_A": {"Cu": [2.7, 2.71, 2.71, 2.71, 2.72, 2.72, 2.73, 2.73, 2.74, 2.74, 2.84, 2.84]}, "next_atom_beyond_those_A": 3.55, "Voronoi_volume_A3": 15.1, "from_the_nearest_Cu_site_A": 0.18, "Bader_charge_e": -0.16}, "Cu_atom_farthest_off_a_site": {"height_A": 0.0, "neighbours_A": {"Cu": [2.25, 2.25, 2.35, 2.35, 2.35, 2.36, 2.42, 2.52, 2.53]}, "next_atom_beyond_those_A": 2.98, "Voronoi_volume_A3": 10.5, "from_the_nearest_Cu_site_A": 1.93}, "Te_to_that_A": 4.34, "host_atoms_well_off_their_sites": 1, "over_the_lowest_form_eV": {"r²SCAN": 0.01}}, {"form": "C", "Te": {"height_A": 0.0, "neighbours_A": {"Cu": [2.68, 2.69, 2.7, 2.7, 2.72, 2.72, 2.72, 2.73, 2.76, 2.77, 2.82, 2.83]}, "next_atom_beyond_those_A": 3.54, "Voronoi_volume_A3": 15.0, "from_the_nearest_Cu_site_A": 0.13, "Bader_charge_e": -0.15}, "Cu_atom_farthest_off_a_site": {"height_A": 0.0, "neighbours_A": {"Cu": [2.26, 2.26, 2.34, 2.34, 2.34, 2.34, 2.4, 2.51, 2.56]}, "next_atom_beyond_those_A": 2.94, "Voronoi_volume_A3": 10.4, "from_the_nearest_Cu_site_A": 1.96}, "Te_to_that_A": 4.3, "host_atoms_well_off_their_sites": 1, "over_the_lowest_form_eV": {"r²SCAN": 0.03}}, {"form": "D", "Te": {"height_A": 1.07, "neighbours_A": {"Cu": [2.52, 2.57, 2.67, 2.75, 2.76, 2.77, 2.81, 2.85, 2.87]}, "next_atom_beyond_those_A": 3.21, "Voronoi_volume_A3": 16.3, "from_the_nearest_Cu_site_A": 0.85, "Bader_charge_e": -0.15}, "Cu_atom_farthest_off_a_site": {"height_A": 0.01, "neighbours_A": {"Cu": [2.27, 2.28, 2.34, 2.35, 2.36, 2.38, 2.39, 2.51, 2.52, 2.89, 2.91]}, "next_atom_beyond_those_A": 3.57, "Voronoi_volume_A3": 10.6, "from_the_nearest_Cu_site_A": 1.99}, "Te_to_that_A": 3.71, "host_atoms_well_off_their_sites": 2, "over_the_lowest_form_eV": {"r²SCAN": 0.74}}, {"form": "E", "Te": {"height_A": 1.11, "neighbours_A": {"Cu": [2.46, 2.48, 2.53, 2.65, 2.66, 2.7, 2.76, 2.78, 2.8, 2.86]}, "next_atom_beyond_those_A": 3.33, "Voronoi_volume_A3": 14.7, "from_the_nearest_Cu_site_A": 0.42, "Bader_charge_e": -0.2}, "Cu_atom_farthest_off_a_site": {"height_A": 0.26, "neighbours_A": {"Cu": [2.28, 2.33, 2.34, 2.42, 2.45, 2.45, 2.49, 2.5, 2.5, 2.52]}, "next_atom_beyond_those_A": 3.13, "Voronoi_volume_A3": 10.9, "from_the_nearest_Cu_site_A": 1.77}, "Te_to_that_A": 4.69, "host_atoms_well_off_their_sites": 5, "over_the_lowest_form_eV": {"r²SCAN": 0.88}}], "lowest_form_over_the_lowest_state_of_Te_here_eV": {"r²SCAN": 0.5, "PBEsol": 0.52, "RPBE": 0.46}, "main_hops": [{"hop": 1, "between_forms": ["one that isn't listed", "one that isn't listed"], "atoms_that_move_A": [["Cu", 2.48], ["Cu", 2.05]], "Cu_at_the_top": {"height_A": 0.09, "neighbours_A": {"Cu": [2.23, 2.29, 2.39, 2.43, 2.47, 2.54, 2.57], "Te": [2.55]}, "next_atom_beyond_those_A": 2.99, "Voronoi_volume_A3": 12.6, "Bader_charge_e": 0.01}, "top_over_the_lowest_form_eV": {"r²SCAN": 0.96}}, {"hop": 2, "between_forms": ["one that isn't listed", "one that isn't listed"], "atoms_that_move_A": [["Cu", 1.99], ["Cu", 1.92], ["Te", 1.27]], "Te_at_the_top": {"height_A": 1.32, "neighbours_A": {"Cu": [2.47, 2.52, 2.54, 2.58, 2.6, 2.64, 2.71, 2.81, 2.87]}, "next_atom_beyond_those_A": 3.2, "Voronoi_volume_A3": 14.9, "Bader_charge_e": -0.16}, "top_over_the_lowest_form_eV": {"r²SCAN": 0.99}}, {"hop": 3, "between_forms": ["E", "D"], "atoms_that_move_A": [["Te", 2.16], ["Cu", 1.36], ["Cu", 1.29], ["Cu", 1.06], ["Cu", 0.84]], "Te_at_the_top": {"height_A": 1.11, "neighbours_A": {"Cu": [2.49, 2.5, 2.5, 2.55, 2.63, 2.64, 2.78, 2.85, 3.13, 3.19, 3.2]}, "next_atom_beyond_those_A": 3.55, "Voronoi_volume_A3": 15.4, "Bader_charge_e": -0.17}, "top_over_its_two_ends_eV": {"r²SCAN": [0.18, 0.32]}, "top_over_the_lowest_form_eV": {"r²SCAN": 1.06}}], "lowest_route_along_[001]": {"hops_in_a_repeat": 9, "repeat_A": {"[001]": 1.79, "[1-20]": 4.0}, "highest_hop": 3, "migration_barrier_eV": {"r²SCAN": 1.06, "PBEsol": 1.14, "RPBE": 0.91}}, "lowest_route_along_[1-20]": {"hops_in_a_repeat": 9, "repeat_A": {"[001]": 1.79, "[1-20]": 4.0}, "highest_hop": 3, "migration_barrier_eV": {"r²SCAN": 1.06, "PBEsol": 1.14, "RPBE": 0.91}}}], "result": {"in the perfect crystal": {"carried_in_r²SCAN_by": "Te in place of Cu, with one Cu vacancy", "activation_energy_eV": {"r²SCAN": 1.54, "PBEsol": 1.66, "RPBE": 1.34}}, "along [001]": {"carried_in_r²SCAN_by": "Te in place of Cu, with one Cu vacancy", "activation_energy_eV": {"r²SCAN": 1.22, "PBEsol": 1.22, "RPBE": 1.02}}, "along [1-20]": {"carried_in_r²SCAN_by": "Te in place of Cu, with one Cu vacancy", "activation_energy_eV": {"r²SCAN": 1.22, "PBEsol": 1.22, "RPBE": 1.02}}, "segregation_energy_eV_negative_if_bound": {"r²SCAN": -1.32, "PBEsol": -1.29, "RPBE": -1.1}, "easiest_top_over_the_lowest_state_in_the_perfect_crystal_eV": {"r²SCAN": -0.11, "PBEsol": -0.07, "RPBE": -0.08}, "easiest_direction_less_the_perfect_crystal_eV": {"r²SCAN": -0.32, "PBEsol": -0.43, "RPBE": -0.31}, "agreement": "The methods agree on the sign. In r²SCAN, PBEsol and RPBE the activation energy is lower along the boundary. They span 0.12 eV, or 28% of the largest.", "with_the_segregation_energy_counted": {"about": "That difference plus the segregation energy is the change in the activation energy of the flux of Te, while it's dilute and in equilibrium with the perfect crystal. A strongly bound one soon fills its sites, and then gains less.", "easiest_direction_less_the_perfect_crystal_eV": {"r²SCAN": -1.64, "PBEsol": -1.72, "RPBE": -1.42}, "agreement": "The methods agree on the sign. In r²SCAN, PBEsol and RPBE that flux has a lower activation energy along the boundary. They span 0.30 eV, or 17% of the largest."}, "log10_rates": {"about": "The common logarithm of (kT/h) exp(−E/kT), per second, with that activation energy as E. The prefactor is assumed, and entropies and correlation are left out, so it may be off by a few powers of ten.", "at_100_C": {"easiest direction": {"r²SCAN": -3.6, "PBEsol": -3.6, "RPBE": -0.9, "spread": 2.7}, "perfect crystal": {"r²SCAN": -7.9, "PBEsol": -9.5, "RPBE": -5.2, "spread": 4.3}}, "at_400_C": {"easiest direction": {"r²SCAN": 4.0, "PBEsol": 4.0, "RPBE": 5.5, "spread": 1.5}, "perfect crystal": {"r²SCAN": 1.6, "PBEsol": 0.7, "RPBE": 3.1, "spread": 2.4}}}}, "structures": {"of": "Te in place of Cu, with one Cu vacancy, at the boundary, relaxed in r²SCAN", "cell_A": [[10.727, 0.0, 0.0], [3.5757, 7.9954, 0.0], [0.0, 0.0, 24.6857]], "boundary_at_z_A": 12.34, "symbols": "Cu Cu Cu Cu Cu Cu Cu Cu Cu Cu Cu Cu Cu Cu Cu Cu Cu Cu Cu Cu Cu Cu Cu Cu Cu Cu Cu Cu Cu Cu Cu Cu Cu Cu Cu Cu Cu Cu Cu Cu Cu Cu Cu Cu Cu Cu Cu Cu Cu Cu Cu Cu Cu Cu Cu Cu Cu Cu Cu Cu Cu Cu Cu Cu Cu Cu Cu Cu Cu Cu Cu Cu Cu Cu Cu Cu Cu Cu Cu Cu Cu Cu Cu Cu Cu Cu Cu Cu Cu Cu Cu Cu Cu Cu Cu Cu Cu Cu Cu Cu Cu Cu Cu Cu Cu Cu Cu Cu Cu Cu Cu Cu Cu Cu Cu Cu Cu Cu Cu Cu Cu Cu Cu Cu Cu Cu Cu Cu Cu Cu Cu Cu Cu Cu Cu Cu Cu Cu Cu Cu Cu Cu Cu Cu Cu Cu Cu Cu Cu Cu Cu Cu Cu Cu Cu Cu Cu Cu Cu Cu Cu Cu Cu Cu Cu Cu Cu Cu Cu Cu Cu Cu Cu Cu Cu Cu Cu Cu Te", "lowest_form_A": [[-0.89, 3.9, 0.0], [0.89, 2.36, 1.13], [2.68, 0.77, 1.67], [2.68, 0.77, 23.01], [0.89, 2.36, 23.55], [2.68, 3.9, 0.0], [4.47, 2.36, 1.13], [6.26, 0.77, 1.67], [6.26, 0.77, 23.01], [4.47, 2.36, 23.55], [0.89, 7.9, 0.0], [2.68, 6.36, 1.13], [4.47, 4.77, 1.67], [4.47, 4.77, 23.01], [2.68, 6.36, 23.55], [6.26, 3.9, 0.0], [8.04, 2.36, 1.13], [9.83, 0.77, 1.67], [9.83, 0.77, 23.01], [8.04, 2.36, 23.55], [4.47, 7.9, 0.0], [6.26, 6.36, 1.13], [8.04, 4.77, 1.67], [8.04, 4.77, 23.01], [6.26, 6.36, 23.55], [8.04, 7.9, 0.0], [9.83, 6.36, 1.13], [11.62, 4.77, 1.67], [11.62, 4.77, 23.01], [9.83, 6.36, 23.55], [-0.89, 3.21, 2.57], [0.89, 1.57, 3.4], [0.89, 3.99, 4.17], [-0.89, 2.39, 4.98], [0.89, 0.79, 5.78], [0.9, 3.19, 6.59], [2.66, 1.6, 7.4], [0.9, -0.0, 8.2], [0.89, 2.4, 9.03], [2.66, 0.8, 9.82], [-0.9, 3.22, 10.69], [2.89, -0.08, 12.37], [-0.86, 3.18, 13.98], [2.66, 0.78, 14.88], [0.89, 2.38, 15.66], [0.9, -0.01, 16.49], [2.66, 1.59, 17.29], [0.9, 3.19, 18.1], [0.89, 0.78, 18.9], [-0.89, 2.39, 19.7], [0.89, 3.98, 20.52], [0.89, 1.57, 21.28], [-0.89, 3.21, 22.12], [2.68, 3.21, 2.57], [4.47, 1.57, 3.41], [4.47, 3.99, 4.16], [2.67, 2.39, 4.98], [4.46, 0.79, 5.78], [4.46, 3.19, 6.56], [6.26, 1.6, 7.37], [4.45, 0.01, 8.17], [4.46, 2.42, 8.95], [6.25, 0.78, 9.75], [2.68, 3.24, 10.69], [4.5, 1.63, 11.21], [6.22, 0.04, 12.35], [4.49, 1.61, 13.48], [2.64, 3.19, 13.97], [6.25, 0.77, 14.94], [4.45, 2.4, 15.74], [4.45, -0.01, 16.53], [6.26, 1.59, 17.32], [4.46, 3.18, 18.12], [4.46, 0.79, 18.9], [2.67, 2.39, 19.71], [4.47, 3.98, 20.52], [4.47, 1.57, 21.28], [2.68, 3.2, 22.12], [0.89, 7.21, 2.56], [2.68, 5.57, 3.41], [2.68, 7.99, 4.16], [0.89, 6.4, 4.96], [2.68, 4.79, 5.79], [2.69, 7.19, 6.55], [4.47, 5.58, 7.37], [2.67, 4.0, 8.21], [2.7, 6.43, 8.94], [4.47, 4.78, 9.79], [0.85, 7.2, 10.64], [2.7, 5.65, 11.2], [4.49, 4.07, 12.34], [2.71, 5.63, 13.48], [0.86, 7.18, 14.06], [4.47, 4.76, 14.9], [2.69, 6.42, 15.74], [2.66, 3.98, 16.47], [4.46, 5.57, 17.31], [2.69, 7.19, 18.13], [2.68, 4.78, 18.89], [0.9, 6.39, 19.72], [2.68, 7.98, 20.53], [2.68, 5.56, 21.28], [0.89, 7.2, 22.13], [6.26, 3.21, 2.56], [8.05, 1.57, 3.41], [8.05, 3.99, 4.16], [6.26, 2.39, 4.97], [8.06, 0.8, 5.79], [8.05, 3.19, 6.57], [9.86, 1.59, 7.41], [8.06, 0.0, 8.19], [8.06, 2.41, 8.95], [9.86, 0.77, 9.84], [6.26, 3.22, 10.64], [8.0, 1.61, 11.21], [9.66, -0.06, 12.36], [8.01, 1.6, 13.48], [6.26, 3.2, 14.04], [9.86, 0.76, 14.86], [8.06, 2.4, 15.74], [8.05, -0.01, 16.51], [9.85, 1.58, 17.29], [8.05, 3.19, 18.12], [8.05, 0.79, 18.9], [6.26, 2.39, 19.71], [8.05, 3.98, 20.52], [8.05, 1.57, 21.28], [6.26, 3.2, 22.12], [4.47, 7.2, 2.56], [6.26, 5.57, 3.4], [6.26, 7.99, 4.16], [4.47, 6.39, 4.97], [6.26, 4.78, 5.78], [6.25, 7.19, 6.55], [8.04, 5.59, 7.37], [6.26, 3.99, 8.18], [6.25, 6.42, 8.94], [8.05, 4.76, 9.76], [4.5, 7.22, 10.7], [6.29, 5.61, 11.21], [8.03, 4.04, 12.35], [6.28, 5.6, 13.48], [4.49, 7.22, 14.0], [8.05, 4.74, 14.92], [6.25, 6.41, 15.75], [6.25, 3.98, 16.5], [8.04, 5.58, 17.31], [6.25, 7.18, 18.13], [6.26, 4.78, 18.9], [4.47, 6.38, 19.72], [6.26, 7.98, 20.53], [6.26, 5.56, 21.28], [4.47, 7.2, 22.12], [8.05, 7.2, 2.56], [9.83, 5.57, 3.41], [9.83, 7.99, 4.16], [8.05, 6.39, 4.97], [9.84, 4.79, 5.79], [9.83, 7.2, 6.56], [11.63, 5.6, 7.37], [9.85, 3.99, 8.2], [9.82, 6.41, 8.91], [11.61, 4.81, 9.77], [8.05, 7.22, 10.58], [9.78, 5.64, 11.2], [11.61, 4.38, 12.35], [9.78, 5.61, 13.49], [8.06, 7.2, 14.11], [11.62, 4.78, 14.91], [9.83, 6.4, 15.77], [9.85, 3.97, 16.48], [11.63, 5.59, 17.31], [9.83, 7.19, 18.14], [9.84, 4.78, 18.89], [8.04, 6.38, 19.72], [9.83, 7.99, 20.53], [9.83, 5.56, 21.28], [8.04, 7.2, 22.12], [0.92, 1.69, 12.11]], "top_of_the_easiest_route_A": [[-0.89, 3.9, 0.0], [0.89, 2.36, 1.13], [2.68, 0.77, 1.67], [2.68, 0.77, 23.01], [0.89, 2.36, 23.55], [2.68, 3.9, 0.0], [4.47, 2.36, 1.13], [6.26, 0.77, 1.67], [6.26, 0.77, 23.01], [4.47, 2.36, 23.55], [0.89, 7.9, 0.0], [2.68, 6.36, 1.13], [4.47, 4.77, 1.67], [4.47, 4.77, 23.01], [2.68, 6.36, 23.55], [6.26, 3.9, 0.0], [8.04, 2.36, 1.13], [9.83, 0.77, 1.67], [9.83, 0.77, 23.01], [8.04, 2.36, 23.55], [4.47, 7.9, 0.0], [6.26, 6.36, 1.13], [8.04, 4.77, 1.67], [8.04, 4.77, 23.01], [6.26, 6.36, 23.55], [8.04, 7.9, 0.0], [9.83, 6.36, 1.13], [11.62, 4.77, 1.67], [11.62, 4.77, 23.01], [9.83, 6.36, 23.55], [-0.89, 3.21, 2.56], [0.9, 1.58, 3.4], [0.9, 4.0, 4.16], [-0.89, 2.4, 4.96], [0.9, 0.8, 5.78], [0.89, 3.21, 6.56], [2.69, 1.62, 7.36], [0.91, 0.01, 8.15], [0.88, 2.47, 8.92], [2.78, 0.78, 9.73], [-0.93, 3.39, 10.8], [2.82, -0.09, 12.43], [0.42, 1.93, 13.74], [2.6, 0.77, 14.91], [0.9, 2.37, 15.92], [0.85, -0.05, 16.53], [2.72, 1.51, 17.33], [0.88, 3.15, 18.19], [0.89, 0.75, 18.9], [-0.91, 2.35, 19.73], [0.89, 3.96, 20.55], [0.89, 1.55, 21.28], [-0.9, 3.19, 22.13], [2.68, 3.21, 2.56], [4.48, 1.58, 3.4], [4.47, 4.01, 4.16], [2.69, 2.41, 4.97], [4.49, 0.81, 5.78], [4.48, 3.23, 6.55], [6.28, 1.63, 7.36], [4.51, 0.02, 8.18], [4.49, 2.46, 8.92], [6.26, 0.85, 9.77], [2.76, 3.35, 10.58], [4.48, 1.72, 11.26], [6.32, 0.35, 12.29], [4.47, 1.42, 13.54], [2.72, 3.14, 14.04], [6.4, 0.68, 14.83], [4.48, 2.34, 15.75], [4.52, -0.08, 16.37], [6.24, 1.52, 17.3], [4.48, 3.14, 18.15], [4.49, 0.73, 18.89], [2.69, 2.36, 19.72], [4.47, 3.97, 20.54], [4.47, 1.55, 21.28], [2.68, 3.2, 22.12], [0.9, 7.21, 2.56], [2.68, 5.58, 3.4], [2.68, 8.0, 4.16], [0.89, 6.4, 4.98], [2.68, 4.81, 5.78], [2.67, 7.21, 6.56], [4.48, 5.62, 7.36], [2.67, 4.04, 8.17], [2.67, 6.44, 8.93], [4.49, 4.84, 9.74], [0.84, 7.25, 10.73], [2.72, 5.72, 11.22], [4.47, 4.08, 12.34], [2.76, 5.62, 13.52], [0.63, 6.89, 13.68], [4.47, 4.73, 14.96], [2.66, 6.3, 15.8], [2.71, 3.91, 16.55], [4.47, 5.55, 17.35], [2.65, 7.14, 18.14], [2.67, 4.75, 18.92], [0.87, 6.34, 19.71], [2.67, 7.96, 20.53], [2.68, 5.55, 21.28], [0.89, 7.19, 22.12], [6.26, 3.22, 2.56], [8.05, 1.58, 3.4], [8.05, 4.0, 4.15], [6.26, 2.42, 4.96], [8.05, 0.81, 5.78], [8.06, 3.22, 6.55], [9.83, 1.61, 7.37], [8.03, 0.02, 8.21], [8.07, 2.47, 8.94], [9.8, 0.8, 9.78], [6.24, 3.27, 10.6], [8.04, 1.72, 11.22], [9.68, -0.01, 12.44], [8.28, 1.86, 13.49], [6.2, 3.13, 14.01], [9.65, 0.57, 14.98], [8.01, 2.37, 15.78], [7.97, -0.13, 16.54], [9.78, 1.53, 17.34], [8.03, 3.15, 18.14], [8.01, 0.74, 18.91], [6.25, 2.36, 19.72], [8.04, 3.96, 20.54], [8.03, 1.54, 21.29], [6.25, 3.2, 22.13], [4.47, 7.21, 2.56], [6.27, 5.58, 3.41], [6.27, 8.0, 4.16], [4.47, 6.41, 4.97], [6.28, 4.82, 5.78], [6.28, 7.22, 6.56], [8.09, 5.61, 7.39], [6.29, 4.04, 8.17], [6.31, 6.44, 8.93], [8.1, 4.85, 9.85], [4.5, 7.2, 10.57], [6.25, 5.68, 11.21], [7.83, 4.12, 12.32], [6.17, 5.63, 13.5], [4.43, 7.28, 14.07], [7.91, 4.74, 14.93], [6.23, 6.41, 15.75], [6.23, 3.95, 16.54], [8.04, 5.55, 17.28], [6.28, 7.15, 18.11], [6.26, 4.76, 18.92], [4.47, 6.37, 19.72], [6.26, 7.96, 20.52], [6.26, 5.55, 21.29], [4.47, 7.2, 22.12], [8.05, 7.21, 2.56], [9.84, 5.58, 3.4], [9.84, 8.0, 4.16], [8.06, 6.41, 4.97], [9.84, 4.8, 5.78], [9.85, 7.21, 6.59], [11.6, 5.61, 7.4], [9.84, 4.03, 8.21], [9.83, 6.43, 9.07], [11.58, 4.88, 9.85], [8.13, 7.25, 10.74], [9.81, 5.73, 11.75], [11.78, 4.29, 12.37], [9.77, 3.97, 13.71], [8.36, 6.89, 13.65], [11.7, 4.67, 14.92], [9.84, 6.25, 15.58], [9.8, 3.93, 16.46], [11.58, 5.5, 17.31], [9.8, 7.11, 18.1], [9.81, 4.73, 18.91], [8.04, 6.35, 19.72], [9.82, 7.95, 20.53], [9.82, 5.54, 21.29], [8.04, 7.19, 22.12], [0.99, 1.64, 11.4]]}, "notes_on_the_results": {"doubts": ["For Te in place of Cu, with one Cu vacancy, at the boundary: its highest hop along [001] moves 4 atoms at once, by 7.3 Å in all, in a cell only 8.8 Å wide, so its barrier may depend on that width.", "For Te in place of Cu, with one Cu vacancy, at the boundary: its highest hop along [1-20] moves 4 atoms at once, by 7.3 Å in all, in a cell only 8.8 Å wide, so its barrier may depend on that width.", "For Te as an interstitial, or on a site beside an interstitial Cu atom, at the boundary: its highest hop along [001] moves 5 atoms at once, by 6.7 Å in all, in a cell only 8.8 Å wide, so its barrier may depend on that width.", "For Te as an interstitial, or on a site beside an interstitial Cu atom, at the boundary: its highest hop along [1-20] moves 5 atoms at once, by 6.7 Å in all, in a cell only 8.8 Å wide, so its barrier may depend on that width."]}, "run_times": ["search for forms and paths on the learned potential PET-MAD, 21 runs (107 to 181 atoms): 2 to 4,133 s each on 8 vCPUs (AMD EPYC, Intel Xeon).", "search for forms and paths on the learned potential PET-MAD, 2 runs (179 to 181 atoms): 3,520 to 4,115 s each on 16 vCPUs (AMD EPYC, Intel Xeon).", "force constants on the learned potential PET-MAD, from which DFT's optimiser starts, 17 runs (179 to 181 atoms): 59 to 432 s each on 8 vCPUs (AMD EPYC, Intel Xeon).", "r²SCAN relaxations of forms, paths and saddles in the DFT code, 23 runs (179 to 181 atoms): 10 to 111 s each on one H100.", "r²SCAN single point, with a search for lower electronic states, in the DFT code, 24 runs (107 to 181 atoms): 34 to 119 s each on one H100.", "PBEsol stresses of the perfect crystal, for its lattice, in the DFT code (1 atoms): 4 s on 16 vCPUs (AMD EPYC).", "PBEsol single point, with a search for lower electronic states, in the DFT code, 7 runs (179 to 181 atoms): 29 to 34 s each on one H100.", "RPBE stresses of the perfect crystal, for its lattice, in the DFT code (1 atoms): 5 s on 16 vCPUs (AMD EPYC).", "RPBE single point, with a search for lower electronic states, in the DFT code, 7 runs (179 to 181 atoms): 31 to 38 s each on one H100.", "r²SCAN single point, with a search for lower electronic states, in the DFT code, 2 runs (108 to 180 atoms): 371 to 819 s each on 16 vCPUs (AMD EPYC).", "PBEsol single point, with a search for lower electronic states, in the DFT code (180 atoms): 609 s on 16 vCPUs (AMD EPYC).", "RPBE single point, with a search for lower electronic states, in the DFT code (180 atoms): 500 s on 16 vCPUs (AMD EPYC).", "r²SCAN relaxations of forms, paths and saddles in the DFT code, 5 runs (107 to 108 atoms): 232 to 726 s each on 8 vCPUs (AMD EPYC 9755).", "PBEsol single point, with a search for lower electronic states, in the DFT code, 4 runs (107 to 108 atoms): 311 to 730 s each on 8 vCPUs (AMD EPYC, AMD EPYC 9755).", "RPBE single point, with a search for lower electronic states, in the DFT code, 4 runs (107 to 108 atoms): 339 to 771 s each on 8 vCPUs (AMD EPYC, AMD EPYC 9755)."]}